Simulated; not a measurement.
{"material": "amorphous Co₅₄Zr₂₀Fe₁₉B₇", "nominal_atomic_percent": {"B": 7.0, "Co": 54.0, "Fe": 19.0, "Zr": 20.0}, "how_its_cells_were_made": "The learned potential PET-OMat-S 1.0 cooled 4 melts of about 100 atoms (starting temperature 3300 to 3500 K) at 90 to 96 K/ps, with its pressure corrected to DFT's, to 45% of their starting temperature, and then to 300 K in a few ps. VASP, in r²SCAN at one k-point, with collinear spin from a ferromagnetic start, then relaxed each glass's atoms and volume at 0 K. So fast a quench leaves more disorder than a real glass has, and the composition may really crystallise or unmix.", "cell": "Number 2 of 4. One cell's values scatter about the glass's.", "atoms_in_the_cell": {"B": 7, "Co": 55, "Fe": 19, "Zr": 20}, "structure": {"method": "A learned potential's quench, relaxed in r²SCAN by VASP.", "cubic_cell_side_angstrom": 10.946, "positions_angstrom": {"B": [[7.3, 6.34, 6.66], [0.88, 4.57, 9.72], [1.11, 6.1, 5.52], [5.54, 5.6, 8.85], [9.29, 7.78, 9.31], [0.08, 9.43, 10.46], [2.51, 0.56, 4.47]], "Co": [[9.04, 2.71, 3.18], [1.23, 8.16, 4.58], [5.51, 5.24, 6.67], [10.33, 0.58, 2.67], [7.65, 2.41, 7.67], [5.81, 4.77, 10.59], [9.75, 8.92, 4.54], [2.43, 9.86, 2.88], [9.54, 6.31, 1.46], [6.83, 2.83, 2.28], [9.94, 10.85, 0.46], [7.36, 0.98, 3.66], [5.37, 10.2, 10.4], [1.47, 4.48, 4.51], [1.48, 3.6, 6.66], [1.94, 3.74, 2.36], [7.27, 0.07, 8.49], [1.52, 2.82, 8.82], [10.58, 4.46, 2.77], [0.69, 10.56, 4.4], [8.39, 6.98, 5.19], [6.94, 6.65, 1.14], [7.93, 6.53, 10.1], [2.4, 10.22, 7.69], [10.14, 5.64, 9.84], [1.79, 6.48, 9.76], [0.13, 8.34, 8.51], [7.27, 9.28, 4.42], [6.1, 0.57, 1.55], [2.46, 4.01, 10.93], [6.58, 9.0, 1.32], [6.57, 7.12, 8.2], [3.05, 2.49, 4.36], [0.65, 5.66, 7.72], [4.22, 7.03, 8.39], [1.33, 10.66, 0.78], [3.47, 7.84, 3.61], [9.23, 0.16, 4.91], [10.2, 4.91, 5.64], [5.54, 3.51, 8.22], [3.01, 5.53, 6.2], [8.94, 1.48, 9.69], [2.06, 7.82, 1.38], [7.91, 4.5, 6.25], [0.04, 7.56, 10.84], [5.87, 4.85, 2.1], [8.63, 2.43, 5.51], [9.34, 9.95, 9.22], [3.99, 0.77, 5.98], [7.66, 10.69, 10.9], [2.83, 9.72, 5.37], [9.1, 6.32, 7.75], [8.29, 7.79, 2.85], [8.84, 8.53, 0.41], [4.29, 8.81, 1.5]], "Fe": [[7.47, 4.74, 8.61], [0.83, 5.54, 0.88], [6.96, 0.19, 5.91], [5.43, 7.65, 10.41], [3.81, 0.1, 0.98], [10.59, 7.4, 6.26], [8.34, 10.18, 2.42], [0.18, 9.94, 6.58], [10.44, 6.52, 3.89], [3.78, 3.13, 6.5], [7.27, 8.84, 9.57], [8.46, 1.51, 1.25], [5.84, 7.43, 3.07], [5.58, 1.35, 7.49], [1.79, 6.25, 3.1], [2.22, 1.77, 0.2], [1.93, 1.23, 2.56], [9.31, 0.75, 7.24], [1.77, 1.21, 6.59]], "Zr": [[5.06, 9.56, 7.89], [3.59, 1.2, 9.07], [8.31, 4.25, 0.46], [2.26, 7.75, 7.07], [4.19, 5.07, 4.04], [0.53, 0.47, 9.1], [3.78, 6.07, 0.92], [4.94, 10.49, 3.72], [6.04, 2.73, 5.05], [0.21, 2.27, 4.69], [4.27, 2.69, 1.86], [10.84, 8.78, 2.19], [10.91, 2.74, 0.54], [5.31, 7.65, 5.66], [10.02, 3.52, 8.13], [8.32, 8.92, 6.97], [2.69, 9.02, 10.03], [7.89, 5.12, 3.65], [3.28, 4.72, 8.68], [6.36, 2.06, 10.25]]}}, "density": {"method": "The volume that VASP's r²SCAN gave after the learned potential's quench.", "known_error": "Against 31 measured amorphous metals it was 3% high on average, and its root-mean-square error in a change was 9%.", "g_per_cm3": 7.85}}